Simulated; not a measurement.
{"formula": "AlN", "space_group": "P6_3mc", "property": "point defect", "of": {"defect": "Be on Al's site"}, "method": {"name": "HSE06 supercell at one k-point, with the atoms relaxed from where r²SCAN left them after a search in PBEsol, and corrected for its size, with r²SCAN's changes of energy in a larger supercell of 156 atoms", "program": "VASP 6.6.1, with our DFT code for the band gap and the permittivities, and pydefect 0.10.1 for the correction", "known_error": "Only two deep acceptors' levels were checked, which were 0.06 and 0.13 eV deeper than measured; it binds localised holes less deeply than our study in r²SCAN, by up to 2 eV in the widest gaps; those tests had no larger supercell and no relaxation in the hybrid."}, "notes": ["Charges from +1 to −1 were calculated, in a supercell of 64 atoms whose images lie 9.6 Å apart. There, at one mean-value k-point, away from Γ, VASP relaxed eleven defect structures with PBEsol, and then, with r²SCAN, the best at each charge that the defect held. A relaxation stops, often at its first step in the second functional, once it is predicted to gain under 4 meV more in the first or 8 meV in the second, and that gain is counted. One that runs out of steps may have up to 50 meV left. The size correction (after Kumagai and Oba) uses a static permittivity of 7.7 to 9.1 by axis.", "Only the nearest neighbours are listed, so longer bonds may be left out.", "The remaining notes are on the crystal's structure and ground state.", "The gap in r²SCAN is typically 20 to 30% too narrow, by our tests."], "caution": "Some of these results are doubtful; see the notes after them.", "values": {"host_band_gap_eV": 5.6, "stable_charges": [0, -1], "further_charges_may_be_stable": true, "transition_levels": [{"charges": "0/-1", "above_valence_band_eV": 1.02, "below_conduction_band_eV": 4.58}], "capture_of_a_carrier": {"charge_before": 0, "captures": "electron", "zero_phonon_line_eV": 4.58, "relaxation_energy_eV": 1.2, "mean_phonon_energy_meV": 62, "huang_rhys_factor": 19.2, "classical_barrier_to_nonradiative_capture_eV": 2.38, "emission_peak_if_radiative_eV": 3.38, "emission_width_at_300_K_eV": 0.71}}, "structure": {"cell": {"a": 3.107, "c": 4.979}, "sites": [["Al", "2b", "1/3", "2/3", 0], ["N", "2b", "1/3", "2/3", 0.3816]], "relaxed_in": "r²SCAN", "starting_structure": "a measured one from the Crystallography Open Database"}, "ground_state": {"method": "r²SCAN", "program": "our DFT code", "energy_above_hull_meV_per_atom": 0, "magnetic_order": "none"}, "notes_on_the_results": {"notes": ["VASP then relaxed the perfect cell and four of the defect's structures in HSE06, on the same lattice. The perfect cell's atoms hardly moved. The valence-band top is the perfect cell's highest level, moved by r²SCAN's step from its k-point to the true top, and the gap of 5.6 eV is HSE06's by our DFT code.", "With r²SCAN, VASP also relaxed the states that are stable or nearly so in a larger supercell, of 156 atoms whose images lie 12.3 Å apart, and corrected them likewise. That changed their energies by +0.01 eV at 0 and −0.04 eV at −1. HSE06 wasn't run in that cell, and its energies at those charges are given the same changes.", "As the Fermi level rises through the gap, the defect's charge goes from 0 to −1. (0/−1) lies 1.02 eV above the valence-band top and 4.58 eV below the conduction-band bottom. No positive state was found to be stable in the gap (but no starting structure put a second hole into the first one's distortion).", "Counting from the valence-band top, the study from r²SCAN's energies, in the same gap, has (0/−1) at 1.28 eV. That study's energy at a charge of 0 isn't plain r²SCAN's, whose self-interaction tends to spread a carrier. The trapped hole's energy is taken from its orbital, as calculated in the same structure without that carrier.", "At a charge of −1, it has 4 N at 1.83 Å, where Al had 4 N at 1.89 Å. At a charge of 0, with one unpaired electron and 69% of the atoms' spin on one N, it has 3 N at 1.71 Å, where Al had 4 N at 1.89 Å, and lies 0.4 Å off the site.", "At a charge of +1 it can rearrange, but the best such structure that was found misses being stable by 0.71 eV where it comes nearest: it has 4 N at 1.65 to 1.95 Å, where Al had 4 N at 1.89 Å, and lies 0.3 Å off the site, and one N atom has moved 1.0 Å off its site.", "The defect's own relaxation in HSE06 gained 0.00 eV at +1, 0.33 eV at 0 and 0.00 eV at −1. With self-interaction taken out, the study in r²SCAN traps a hole 1.28 eV from the valence-band top, at a charge of 0. Methods can differ by half an eV or more on such a carrier, even on one structure.", "At a charge of 0 the defect can capture an electron from the conduction-band bottom, which frees 4.58 eV. The atoms then move, by 2.1 amu^½ Å in mass-weighted distance, and give 1.20 eV to phonons, so the emission peaks at 3.38 eV. Of that relaxation, 0.22 eV is the correction for the cell's size, mostly for the ions' polarisation beyond it. The motion and its forces are only those within the cell. By the forces that set off that motion, the phonons' mean energy is 62 meV, and so the Huang–Rhys factor is 19. That makes the band 0.65 eV wide at half its height in the cold, and 0.71 eV at 300 K. The two states' parabolas cross 2.4 eV up, which is the classical barrier to capture without light. Any error in HSE06's gap passes into these energies. Stiff modes rule the phonons' mean energy, so the Huang–Rhys factor is a lower bound. In our one test, HSE06 put the emission of C in GaN 0.6 eV too low.", "HSE06 often makes so wide a gap too narrow, by a few tenths of an eV or, in the widest, by over 2 eV, so levels may lie further from one edge or both than is given, and one just inside the true gap may be missed.", "The remaining notes are on the crystal's structure and ground state.", "Only estimates put some other structures of this formula higher, so one may still be lower. They rest partly on a stored DFT result in our DFT code's r²SCAN, and partly on structures that a learned potential relaxed, and DFT didn't."]}, "run_times": {"this_property": ["Our DFT code, r²SCAN single point (4 atoms, 320 k-points): 4 s on 4 vCPUs (AMD EPYC).", "Our DFT code, HSE06 single point (4 atoms, 144 k-points): 3 s on 16 vCPUs (AMD EPYC).", "Our DFT code, r²SCAN single point with band energies (4 atoms, 600 k-points, bands at 4 k-points): 4 s on 4 vCPUs (AMD EPYC).", "Our DFT code, r²SCAN DFPT Γ-point phonons, permittivity and Born charges with their ground state (4 atoms, 320 k-points, 320-point k-mesh for the density and further k-points of its own for the field's response): 8 s on 4 vCPUs (Intel Xeon).", "pydefect, finite-size charge corrections, 18 runs: 2 to 3 s each on 4 vCPUs, summing to 39 s.", "Its runs, timed or not, include those on the perfect crystal, and the semilocal search for the defect's structures."]}}